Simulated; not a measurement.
{"formula": "UO3", "space_group": "Pm-3m", "property": "point defect", "of": {"defect": "interstitial Li"}, "method": {"name": "HSE06 supercell at one k-point, with the atoms held where r²SCAN left them after a search in PBEsol, and corrected for its size", "program": "VASP 6.6.1, with our DFT code for the band gap and the permittivities, and pydefect 0.10.1 for the correction"}, "notes": ["Charges from +1 to −1 were calculated, in a supercell of 48 atoms whose images lie 10.1 Å apart. There, at one mean-value k-point, away from Γ, VASP relaxed five defect structures with PBEsol, and then, with r²SCAN, the best at each charge that the defect held. A relaxation stops, often at its first step in the second functional, once it is predicted to gain under 4 meV more in the first or 8 meV in the second, and that gain is counted. One that runs out of steps may have up to 50 meV left. The size correction (after Kumagai and Oba) uses a static permittivity of 23.", "Only its likeliest places were calculated, so a lower one may have been missed. Only the nearest neighbours are listed, so longer bonds may be left out.", "The remaining notes are on the crystal's structure and ground state.", "A real form can lie above another if it is made at high pressure or temperature. DFT can also misrank two forms, as r²SCAN puts rutile above anatase, and hcp Co above bcc.", "Where empty 5f levels set the gap, that in r²SCAN can be far narrower than a hybrid functional's, and we haven't tested it against measurement.", "With spin–orbit coupling a gap in r²SCAN is usually too narrow, so it needn't be nearer the real one than the gap without."], "caution": "Some of these results are doubtful; see the notes after them.", "values": {"host_band_gap_eV": 3.24, "stable_charges": [1, 0], "transition_levels": [{"charges": "+1/0", "above_valence_band_eV": 2.17, "below_conduction_band_eV": 1.07}]}, "structure": {"cell": {"a": 4.14}, "sites": [["U", "1a", 0, 0, 0], ["O", "3d", 0.5, 0, 0]], "relaxed_in": "r²SCAN", "starting_structure": "a measured one from the Crystallography Open Database"}, "ground_state": {"method": "r²SCAN", "program": "our DFT code", "energy_above_hull_meV_per_atom": 19, "magnetic_order": "none"}, "notes_on_the_results": {"notes": ["The perfect crystal gains by a distortion that a defect or a carrier set off in another calculation, so it is probably unstable at 0 K, and these numbers are for the undistorted form.", "VASP then ran HSE06 on three of the defect's structures and on the perfect cell, with the atoms held. Those are the states that were stable in r²SCAN or might become so, and the hybrid hasn't tested any other charge. The valence-band top is the perfect cell's highest level, moved by r²SCAN's step from its k-point to the true top, and the gap of 3.2 eV is HSE06's by our DFT code. These values leave out spin–orbit coupling, which narrows the ground state's gap by 0.84 eV.", "As the Fermi level rises through the gap, the defect's charge goes from +1 to 0. (+1/0) lies 2.17 eV above the valence-band top and 1.07 eV below the conduction-band bottom. No negative state was found to be stable in the gap.", "Counting from the valence-band top, the study from r²SCAN's energies, in the same gap, has (+1/0) at 2.45 eV.", "At a charge of +1, it has 4 O at 1.96 Å. At a charge of 0, with one unpaired electron and 90% of the atoms' spin on one U, it has 4 O at 1.96 Å.", "At a charge of 0, HSE06 leaves a force of 0.9 eV/Å, net of any in the perfect cell, on an atom, so that state might gain up to some tenths of an eV by relaxing.", "Much of the conduction-band bottom lies on U, whose 5f levels r²SCAN misplaces, so the defect's levels are less sure than usual.", "HSE06 often makes so wide a gap too narrow, by a few tenths of an eV or, in the widest, by over 2 eV, so levels may lie further from one edge or both than is given, and one just inside the true gap may be missed.", "The remaining notes are on the crystal's structure and ground state.", "The crystal lies 19 meV per atom above another structure of this formula, one from our own calculations in space group I4/mmm."], "on_the_method": {"known_error": "This sort of defect wasn't checked systematically, but donors' levels deeper than 0.1 eV were 0.3 eV from measured ones on average, and anion vacancies' 0.5 eV."}}, "run_times": {"this_property": ["Our DFT code, r²SCAN single point (4 atoms, 128 k-points): 2 s on 4 vCPUs (AMD EPYC).", "Our DFT code, HSE06 single point (4 atoms, 128 k-points): 5 s on 16 vCPUs (Intel Xeon).", "Our DFT code, r²SCAN single point with band energies (4 atoms, 256 k-points, bands at 4 k-points): 6 s on 4 vCPUs (Intel Xeon).", "Our DFT code, r²SCAN DFPT Γ-point phonons, permittivity and Born charges with their ground state (4 atoms, 256 k-points, 256-point k-mesh for the field's response in a reduced basis, 800-point k-mesh for the sum of the electric susceptibility): 91 s on 4 vCPUs (Intel Xeon).", "pydefect, finite-size charge corrections, 9 runs: 2 to 3 s each on 4 vCPUs, summing to 19 s.", "Its runs, timed or not, include those on the perfect crystal, and the semilocal search for the defect's structures."]}}